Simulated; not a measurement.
{"material": "amorphous In₆₄Zn₃₆ oxide", "family": "amorphous oxide semiconductors", "design": {"base": "In", "second": "Zn", "second_percent": 36, "third": null, "third_percent": 0, "fourth": null, "fourth_percent": 0}, "nominal_atomic_percent": {"In": 27.59, "O": 56.9, "Zn": 15.52}, "method": "One cell of this glass, which learned potentials quenched from the melt and DFT then relaxed. One cell's values scatter about the glass's. Springs kept the hot anions from pairing. So fast a quench leaves more disorder than a real glass has, and the composition may really crystallise or unmix. VASP then calculated the cells in r²SCAN+rVV10 at one k-point, without spin. A cell counts as relaxed if no force is over 0.15 eV/Å. A learned potential proposes how the ions follow a strain or a field, and directions in which it slides are pinned. That can leave one cell's modulus a fifth too high. The moduli are Voigt's averages, an upper bound. Neighbours are counted within 1.32 times the cation's usual distance to its three nearest anions, and their means are over the cations. The mean bond length averages each kind of bond's median. The formation energy is from the elements' crystals and molecules, whose runs had their own cutoff and k-meshes, with no correction. The electrons' responses are plain r²SCAN's. ε∞ is from our DFT code, by perturbation theory on a 3×3×3 mesh, with the cells as VASP had relaxed them. The ions' part of κ is VASP's, with Born charges from a finite field at one k-point. The spectrum is VASP's, of independent electrons on a 3×3×3 mesh, with the empty bands raised by HSE06's shift. Tauc's line is fitted where α is 30,000 to 200,000 per cm, and no gap is given where it ends well below the cells' lowest transitions. The index is at 633 nm, from our DFT code's ε∞, with that spectrum's dispersion.", "check_against_measurements": {"summary": "Against measurements on dense films and bulk glasses of oxides and oxynitrides, this method's mean error, and its root-mean-square error in a change, were: density 1% low and 5% (45 cases); Young's modulus 18% low and 21% (29 cases); index 1% high and 3% (34 cases); dielectric constant κ 3% low and 37% (76 cases); Tauc gap 13% low and 23% (31 cases, and 1 with no value). Over amorphous materials of all sorts, they were 1% high and 2% for 50 bond lengths, and 1% high and 13% for 53 coordination numbers. No formation energy or thermal conductivity was compared. Those cases had ε∞ from VASP's finite field at one k-point, so the index and κ with our DFT code's ε∞ haven't been compared with measurements.", "properties": {"density": {"bar": "met", "least_change_taken_as_resolved": "12%"}, "Young's modulus": {"bar": "missed, with an error in a change of 21% (23% among films), against a bar of 11% and 64% for predicting no change", "least_change_taken_as_resolved": "26%"}, "refractive index": {"bar": "missed, with an error in a change of 4.1% among films, against a bar of 3.5% and 19% for predicting no change", "least_change_taken_as_resolved": "7%"}, "dielectric constant κ": {"bar": "missed, with an error in a change of 37% (45% among films), against a bar of 15% and 90% for predicting no change", "least_change_taken_as_resolved": "57%"}, "mean bond length": {"bar": "missed, with an error in a change of 2.7% among films, against a bar of 2% and 22% for predicting no change", "least_change_taken_as_resolved": "4%"}, "mean coordination number": {"bar": "missed, with an error in a change of 13% (15% among films), against a bar of 10% and 69% for predicting no change", "least_change_taken_as_resolved": "17%"}}}, "atoms_in_the_cell": {"In": 28, "O": 58, "Zn": 16}, "density_g_per_cm3": 6.709, "youngs_modulus_gpa": 109.186, "mean_coordination": 5.273, "mean_bond_length_angstrom": 2.122, "formation_energy_ev_per_atom": -1.719, "static_dielectric_constant": 15.047, "refractive_index": 2.228, "bulk_modulus_gpa": 130.193, "shear_modulus_gpa": 40.135, "electronic_dielectric_constant": 4.609, "hse06_gap_between_levels_at_gamma_ev": 1.958, "failures": [], "structure_from_the_learned_potential": {"cubic_cell_side_angstrom": 10.894, "positions_angstrom": {"In": [[4.354, 8.14, 5.716], [9.039, 0.363, 5.167], [1.235, 7.592, 7.962], [9.41, 5.068, 10.258], [6.833, 2.466, 9.881], [2.972, 4.493, 6.539], [2.769, 9.851, 2.568], [10.004, 10.168, 8.028], [4.268, 8.019, 9.05], [6.462, 5.598, 7.481], [9.803, 6.252, 2.396], [9.724, 1.931, 1.35], [3.024, 1.76, 4.359], [3.538, 10.787, 7.52], [1.382, 7.368, 0.53], [8.816, 2.535, 7.471], [7.082, 7.399, 10.797], [10.662, 3.486, 4.17], [1.913, 6.651, 4.411], [6.655, 9.542, 7.584], [7.693, 10.427, 10.603], [3.555, 2.253, 9.615], [5.001, 4.477, 4.016], [3.887, 5.169, 10.035], [4.841, 2.143, 1.662], [1.84, 4.522, 1.772], [9.049, 9.372, 2.622], [5.913, 9.888, 2.948]], "O": [[6.158, 0.844, 0.42], [1.587, 3.098, 5.211], [6.292, 3.083, 2.862], [9.349, 10.773, 0.998], [2.391, 3.825, 10.646], [3.601, 9.934, 9.497], [6.183, 9.189, 9.624], [5.868, 5.803, 2.558], [0.603, 9.379, 9.262], [8.268, 5.977, 0.927], [5.105, 3.412, 10.689], [4.394, 3.034, 5.563], [10.279, 1.047, 6.876], [0.094, 8.782, 6.631], [4.947, 1.475, 8.283], [6.53, 5.268, 5.35], [4.42, 5.033, 8.033], [8.296, 3.229, 0.463], [3.029, 8.52, 7.293], [1.686, 0.59, 3.163], [8.876, 8.929, 9.481], [9.97, 3.56, 8.951], [4.464, 9.095, 1.576], [10.377, 8.088, 1.489], [10.255, 9.787, 4.317], [1.667, 9.449, 0.83], [7.621, 10.787, 3.57], [9.392, 1.858, 3.569], [2.069, 1.11, 8.627], [5.528, 8.191, 4.051], [10.583, 6.321, 8.774], [5.141, 10.138, 6.335], [5.044, 6.79, 10.698], [3.456, 3.417, 2.779], [4.472, 0.553, 3.169], [8.661, 7.546, 3.755], [0.597, 5.444, 3.483], [2.715, 6.492, 1.968], [0.205, 5.558, 0.694], [3.34, 1.105, 0.524], [8.061, 0.913, 8.979], [2.274, 0.413, 5.915], [3.767, 5.944, 5.054], [6.993, 3.522, 7.996], [0.431, 1.414, 10.826], [0.487, 3.0, 2.172], [1.393, 6.046, 6.428], [8.495, 6.743, 6.532], [9.775, 3.94, 6.11], [7.516, 1.798, 5.833], [7.287, 8.954, 1.34], [5.66, 7.591, 7.419], [2.503, 6.897, 9.664], [7.663, 6.101, 9.221], [2.468, 8.654, 4.337], [8.42, 9.751, 6.61], [8.845, 4.652, 3.427], [1.627, 3.601, 7.904]], "Zn": [[1.217, 1.902, 6.854], [1.624, 1.483, 1.478], [4.598, 7.09, 1.825], [7.423, 1.995, 3.859], [6.864, 6.815, 3.978], [10.479, 9.44, 0.045], [1.828, 10.677, 10.114], [5.814, 2.333, 6.748], [9.38, 8.2, 5.54], [1.111, 9.871, 5.244], [4.723, 10.398, 0.059], [8.974, 7.289, 8.301], [0.799, 2.858, 9.583], [8.503, 5.186, 5.314], [7.4, 4.475, 1.948], [0.059, 4.838, 7.445]]}}, "structure_relaxed_by_dft": {"cubic_cell_side_angstrom": 10.87, "positions_angstrom": {"In": [[4.351, 8.114, 5.697], [9.025, 0.357, 5.151], [1.233, 7.574, 7.947], [9.374, 5.052, 10.233], [6.79, 2.452, 9.839], [2.97, 4.491, 6.522], [2.758, 9.826, 2.558], [9.99, 10.15, 8.008], [4.264, 7.988, 9.022], [6.458, 5.594, 7.457], [9.78, 6.231, 2.395], [9.688, 1.93, 1.348], [3.015, 1.759, 4.349], [3.529, 10.757, 7.498], [1.363, 7.343, 0.51], [8.795, 2.525, 7.452], [7.052, 7.373, 10.791], [10.638, 3.471, 4.162], [1.894, 6.648, 4.409], [6.647, 9.543, 7.568], [7.68, 10.402, 10.581], [3.528, 2.256, 9.58], [4.99, 4.469, 4.005], [3.868, 5.156, 10.017], [4.826, 2.135, 1.655], [1.83, 4.513, 1.775], [9.023, 9.343, 2.622], [5.894, 9.874, 2.943]], "O": [[6.153, 0.846, 0.424], [1.586, 3.099, 5.201], [6.266, 3.076, 2.854], [9.322, 10.75, 1.008], [2.371, 3.814, 10.633], [3.6, 9.902, 9.463], [6.172, 9.172, 9.609], [5.85, 5.787, 2.54], [0.609, 9.345, 9.24], [8.248, 5.968, 0.932], [5.082, 3.41, 10.67], [4.38, 3.031, 5.556], [10.265, 1.045, 6.861], [0.098, 8.761, 6.613], [4.957, 1.474, 8.286], [6.511, 5.253, 5.331], [4.414, 5.049, 8.015], [8.266, 3.22, 0.443], [3.021, 8.498, 7.267], [1.674, 0.583, 3.163], [8.858, 8.929, 9.449], [9.949, 3.552, 8.921], [4.455, 9.08, 1.572], [10.35, 8.067, 1.49], [10.242, 9.762, 4.295], [1.659, 9.421, 0.827], [7.606, 10.761, 3.565], [9.374, 1.844, 3.563], [2.061, 1.096, 8.595], [5.528, 8.172, 4.039], [10.561, 6.31, 8.773], [5.131, 10.124, 6.311], [5.024, 6.773, 10.678], [3.445, 3.414, 2.775], [4.466, 0.567, 3.169], [8.651, 7.521, 3.758], [0.588, 5.43, 3.488], [2.695, 6.483, 1.96], [0.194, 5.53, 0.692], [3.33, 1.096, 0.512], [8.046, 0.905, 8.942], [2.278, 0.418, 5.895], [3.757, 5.938, 5.036], [6.982, 3.526, 7.978], [0.41, 1.398, 10.797], [0.48, 2.99, 2.166], [1.389, 6.035, 6.418], [8.472, 6.709, 6.525], [9.761, 3.92, 6.1], [7.501, 1.784, 5.826], [7.266, 8.932, 1.349], [5.663, 7.585, 7.395], [2.494, 6.874, 9.637], [7.641, 6.093, 9.207], [2.474, 8.638, 4.325], [8.408, 9.719, 6.587], [8.824, 4.623, 3.413], [1.66, 3.6, 7.908]], "Zn": [[1.218, 1.903, 6.847], [1.614, 1.475, 1.47], [4.576, 7.081, 1.829], [7.406, 1.999, 3.85], [6.858, 6.793, 3.956], [10.477, 9.444, 0.06], [1.835, 10.645, 10.095], [5.801, 2.33, 6.729], [9.371, 8.167, 5.531], [1.113, 9.862, 5.222], [4.723, 10.364, 0.047], [8.956, 7.285, 8.287], [0.785, 2.861, 9.577], [8.483, 5.157, 5.301], [7.371, 4.458, 1.924], [0.062, 4.826, 7.439]]}}, "run_times": ["r²SCAN response to a field in our DFT code, 4 runs (100 to 102 atoms): 30 to 31 s each on one H100."]}